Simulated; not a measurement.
{"formula": "YAgBi2", "space_group": "P4/nmm", "property": "plasma frequency and Fermi velocity", "method": {"name": "r²SCAN+rVV10", "program": "The DFT code and BoltzTraP2 26.3.1", "known_error": "In our tests on 28 metals, its plasma frequencies missed the measured ones by 13% in the median and were mostly too high, most of all in the magnets Fe and FeSn, at 1.7 and 2.6 times the measured."}, "notes": ["BoltzTraP2 interpolated the bands from 654 irreducible k-points. The sums over the Fermi surface are at 300 K, without spin–orbit coupling. The plasma frequency is Drude's, unscreened. All electrons are taken to have one mean free path λ, which isn't calculated. Correlations that make electrons heavier are left out."], "values": {"plasma_frequency_eV": 4.72, "rms_fermi_velocity_1e5_m_per_s": 8.83, "resistivity_times_mean_free_path_1e-16_ohm_m2": 22.1, "lowest_plasma_frequency_eV": 2.92, "highest_plasma_frequency_eV": 5.4, "resistivity_times_mean_free_path_along_best_axis_1e-16_ohm_m2": 18.1, "resistivity_times_mean_free_path_along_worst_axis_1e-16_ohm_m2": 39.7}, "structure": {"origin_choice": 2, "cell": {"a": 4.46, "c": 10.436}, "sites": [["Y", "2c", 0.25, 0.25, 0.2556], ["Ag", "2a", 0.75, 0.25, 0], ["Bi", "2b", 0.75, 0.25, 0.5], ["Bi", "2c", 0.25, 0.25, 0.8135]], "relaxed_in": "r²SCAN+rVV10", "starting_structure": "a calculated one, made by putting other elements into a structure from the Materials Project or the Crystallography Open Database and relaxing it with the learned potential PET-OMat"}, "ground_state": {"method": "r²SCAN+rVV10", "program": "dft", "energy_above_hull_meV_per_atom": 36, "magnetic_order": "none"}, "notes_on_the_results": {"notes": ["The plasma frequency is 5.40 eV in the ab plane and 2.92 along c, with a root mean square of 4.72. On their own k-mesh, these sums have 0.28 states per eV and atom at the Fermi level.", "The resistivity times λ is 18.1 × 10⁻¹⁶ Ω m² in the ab plane and 39.7 along c, with a harmonic mean of 22.1.", "The remaining notes are on the crystal's structure and ground state.", "Spin–orbit coupling takes the ground state's density of states at the Fermi level from 0.36 to 0.28 per eV per atom."]}, "run_times": {"this_property": ["r²SCAN+rVV10 single point with band energies (8 atoms, 256 k-points, bands at 50 k-points): 21 s on 4 vCPUs (AMD EPYC).", "r²SCAN+rVV10 single point with band energies, 6 runs (8 atoms, 256 k-points): from 8 s (bands at 105 k-points) to 22 s (bands at 654 k-points) on 16 vCPUs (AMD EPYC), summing to 83 s.", "BoltzTraP2, band interpolation and Boltzmann transport, 4 runs (8 atoms, 5 bands): from 7 s (105 irreducible k-points) to 12 s (252 irreducible k-points) on 4 vCPUs (AMD EPYC), summing to 39 s.", "Together these used 26 vCPU-minutes."]}}